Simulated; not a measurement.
{"formula": "BiCoFeO5", "space_group": "Pbam", "property": "band gap", "method": {"name": "HSE06, without phonons or spin–orbit coupling", "program": "dft", "known_error": "In our tests HSE06 left no gap in two magnets that are measured to have one of about 1 eV or more."}, "notes": ["The calculation keeps the crystal's symmetry, so it could miss a gap that needs orbitals or charges to order, or atoms to pair.", "The remaining notes are on the crystal's structure and ground state.", "r²SCAN+U can choose the wrong magnetic order, or give one to a crystal that really has none."], "caution": "The crystal's structure or ground state is in some doubt; see the notes after the results.", "structure": {"cell": {"a": 7.372, "b": 8.444, "c": 5.729}, "sites": [["Bi", "4g", 0.151, 0.3335, 0], ["Co", "4e", 0, 0, 0.2508], ["Fe", "4h", 0.1207, 0.6483, 0.5], ["O", "4f", 0, 0.5, 0.2758], ["O", "4g", 0.1552, 0.0627, 0], ["O", "4h", 0.1433, 0.0756, 0.5], ["O", "8i", 0.1156, 0.8016, 0.2461]], "relaxed_in": "r²SCAN+U (U = 2.3 eV on Co and 2.5 eV on Fe)", "starting_structure": "a guess, made by putting other elements into another crystal's structure, and relaxing or resizing it with learned potentials"}, "values": {"band_gap_eV": 0.0, "sizes_of_the_largest_moments_within_atomic_spheres_μB": {"Fe": 3.79, "O": 0.19}}, "ground_state": {"method": "r²SCAN+U", "program": "dft", "energy_above_hull_meV_per_atom": 29, "band_gap_eV": 0.0, "band_gap_with_spin_orbit_eV": 0.0, "magnetic_order": "antiferromagnetic"}, "notes_on_the_results": {"notes": ["The bands touch, cross or nearly do, so any gap is under 0.05 eV.", "The band edges aren't followed once the gap has closed, so how far the bands overlap or have crossed is unknown.", "The remaining notes are on the crystal's structure and ground state.", "The crystal comes out as a metal with its U, which suits insulators: a U favours moments, and an order of charges or orbitals that would open a gap can be missed."]}, "run_times": {"this_property": ["HSE06 single point with band energies, 2 runs (64 atoms, 8 k-points, bands at 13 k-points, spin-polarised): 2.9 to 3.2 min each on 32 vCPUs (AMD EPYC).", "PBEsol+U single point, 2 runs (64 atoms, 4 k-points, spin-polarised): 22 to 28 s each on 4 vCPUs (AMD EPYC).", "PBEsol+U search for the lowest filling of the orbitals (64 atoms, 4 k-points, spin-polarised, light settings): 16 min on 16 vCPUs (AMD EPYC).", "Together these used 7.5 vCPU-hours."]}}